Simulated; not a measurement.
{"formula": "Ba2IrIn", "space_group": "Cm", "property": "magnetic ground state among collinear orders", "method": {"name": "r²SCAN+rVV10", "program": "dft", "known_error": "On metals with no moment on V to Ni or in an f shell in our tests, it told rightly whether a magnet has a net moment or is an antiferromagnet in 4 of 7, gave moments to 7 of 18 that have no magnetic order, and made weak magnets' moments several times too large. Its competing phases and elements may have used any of our builds. Put on one zero, their energies agreed within 0.13 meV per atom in nine of ten, but about one magnetic run in fifty ended in another state."}, "notes": ["The values with spin–orbit coupling rest on a further run, with no atom moved and the spins started along c. All the others leave it out.", "The polarisation is averaged over about 0.1 eV.", "This is the lowest state found from two collinear starts."], "caution": "Some of these results are doubtful; see the notes after them.", "structure": {"cell": {"a": 8.835, "b": 4.236, "c": 8.8, "beta": 106.6}, "sites": [["Ba", "2a", 0, 0, 0], ["Ba", "2a", 0.1449, 0, 0.5115], ["Ir", "2a", 0.4673, 0, 0.2551], ["In", "2a", 0.7723, 0, 0.2559]], "relaxed_in": "r²SCAN+rVV10", "starting_structure": "a calculated one from the Alexandria database"}, "values": {"magnetic_order": "ferromagnetic", "kind_of_order_is_decided_in_this_method": false, "net_moment_μB_per_formula_unit": 0.33, "magnetisation_T": 0.025, "spin_polarisation_at_fermi_level_percent": 2, "with_spin_orbit": {"net_spin_moment_μB_per_formula_unit": 0.29}, "without_it_on_the_same_k_points": {"net_spin_moment_μB_per_formula_unit": 0.33}}, "ground_state": {"method": "r²SCAN+rVV10", "program": "dft", "energy_above_hull_meV_per_atom": 127}, "notes_on_the_results": {"notes": ["The magnetic order is undecided, since no order with opposed spins was tried. The values are for parallel spins. The moment lies between the atoms. DFT often gives a metal weak moments that the real one lacks, so this one's may not be real."]}}